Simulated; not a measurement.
{"formula": "Y5Al3C4", "space_group": "P4/mbm", "property": "optical response and colour of a metal", "method": {"name": "r²SCAN", "program": "dft", "known_error": "In our tests on 21 metals, its reflectance near 633 nm missed the measured one by 4 percentage points in the median, but by 19 to 28 in copper, TiN and AuAl₂, and in an earlier test by 38 in VN."}, "notes": ["The spectrum is that of independent particles, without local fields or spin–orbit coupling. The free electrons' damping isn't calculated, but taken as 0.1 eV. The transitions between bands are smeared by 0.1 eV, and their lifetimes, which would smooth peaks and dips, are left out.", "A reflectance is a flat surface's at normal incidence, and the colour is that of its mirror reflection in daylight. They and ε are means over polarisations. The film is free-standing and has that mean ε, and the sunlight is AM1.5G. The sphere is far smaller than the wavelength, and a value for a range is a mean over photon energy. The dip is the lowest clear local minimum from 390 to 750 nm, and its place is only rough.", "The lowest plasmon is taken as the first energy at which ε₁ rises through zero with an ε₂ under 2, or under 5 if that zero is sharp. The strongest peak of energy loss can lie far higher. Over 8 eV ε₁ often grazes zero, so the plasmon can be many eV wide, and another zero could have counted. Its energy hasn't been tested against measurement."], "structure": {"cell": {"a": 10.904, "c": 3.514}, "sites": [["Y", "2c", 0, 0.5, 0.5], ["Y", "8i", 0.0504, 0.2293, 0], ["Al", "2b", 0, 0, 0.5], ["Al", "4h", 0.2043, 0.7043, 0.5], ["C", "4g", 0.1329, 0.6329, 0], ["C", "4h", 0.3378, 0.8378, 0.5]], "relaxed_in": "r²SCAN", "starting_structure": "a calculated one from the Materials Project"}, "values": {"unscreened_plasma_energy_of_free_electrons_eV": 2.22, "least_unscreened_plasma_energy_over_polarisations_eV": 1.92, "polarisation_of_plasmon_and_onset": "along c", "lowest_plasmon_eV": 15.54, "interband_onset_eV": null, "reflectance_percent": {"450 nm": 38, "550 nm": 41, "633 nm": 42, "650 nm": 41}, "permittivity_at_633_nm": {"ε1": 10, "ε2": 14}, "dip_in_reflectance": {"wavelength_nm": 400, "reflectance_percent": 35}, "interband_ε2": {"0.5 eV": 10, "0.75 eV": 17, "1 eV": 12, "1.25 eV": 10, "1.5 eV": 9.7, "2 eV": 14, "3 eV": 9.5, "5 eV": 8.1}, "colour_CIELAB": {"L*": 70, "a*": 0, "b*": 4, "C*": 4}, "sunlight_absorbed_by_an_opaque_piece_percent": 60, "daylight_through_a_10_nm_film_percent": 32, "width_of_hyperbolic_range_eV": 0.0, "absorption_of_a_small_sphere_in_water_um2_per_um3": {"400 to 700 nm": 14, "700 to 1350 nm": 5.5}, "mean_interband_ε2_from_800_to_2500_nm": 12}, "ground_state": {"method": "r²SCAN", "program": "dft", "energy_above_hull_meV_per_atom": 10, "magnetic_order": "none"}, "notes_on_the_results": {"notes": ["The free electrons' plasma energy is 2.22 eV (1.9 across c and 2.7 along c). The plasmon is given for light polarised along c, where the crystal conducts best. That polarisation's ε₁ first rises through zero at 0.73 eV, but with an ε₂ of 7.9 that is too damped to count as a plasmon. The lowest zero that is sharp, or has little loss, is the plasmon at 15.54 eV.", "Up to 8 eV, the mean ε₂ of the transitions between bands has local peaks of 17 at 0.8 eV and 14 at 2.1 eV. For light polarised along c, the ε₂ of the transitions between bands is already over 1 at 0.3 eV, the lowest energy that is looked at, so no onset is given. A clear window, in which it stays under 1 just above the plasmon, is looked for only where the plasmon lies under 5 eV.", "At 633 nm, depending on the polarisation, it reflects 40% across c and 46% along c, a contrast of 5 points by the unrounded values.", "The absorption of a small sphere of it in water has no strong, clear peak between 0.5 and 5 eV, but rises to 52 μm² per μm³ by 5 eV. The sphere's plasmon needs ε₁ near −3.5 and a small ε₂.", "From 4.50 eV to 5.51 eV, ε₁ is negative for one polarisation and positive for another, and that is the widest of several such stretches. But to count as hyperbolic it has to be larger in size than ε₂ in both, and no such range is 0.05 eV wide. Within that stretch it comes nearest at 5.31 eV, where ε is −1.2 + 6.7i across c and 1.5 + 8.2i along c."]}, "run_times": {"this_property": ["r²SCAN single point with independent-particle optics (24 atoms, 144 k-points, 173 empty bands): 98 min on 4 vCPUs (Intel Xeon)."]}}